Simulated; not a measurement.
{"formula": "Fr2CuAsCl6", "space_group": "Fm-3m", "property": "refractive index and optical absorption", "method": {"name": "r²SCAN+rVV10 by independent particles, moved to HSE06's gap, without excitons, local fields, phonons or spin–orbit coupling", "program": "dft", "known_error": "In our tests on 54 crystals with direct gaps over 1.2 eV, it missed the refractive index measured below the gap by 3% on average, while Abbe numbers were about a quarter too high, and absorption near the edge was often only half the measured."}, "notes": ["The onsets share the error of HSE06's gap. In our tests on 80 compounds of Cu or Ag, HSE06 missed the measured gap by 0.35 eV on average, and was usually too narrow.", "The remaining notes are on the crystal's structure and ground state.", "Nearly all the compounds of Fr from which the hull is built are copies of like elements' compounds, so a missing competing phase is likelier than usual.", "r²SCAN binds monovalent Cu in halides too weakly against divalent Cu and the metal, by 0.3 to 0.5 eV for each Cu atom in our tests against measurement. So it makes the real CuCl, CuBr and CuI unstable, and halides with less Cu too stable.", "r²SCAN+rVV10 puts Cu's and Ag's filled d levels too high, so such a compound's gap is typically 1 to 2 eV too narrow, and can close."], "caution": "Some of these results are doubtful; see the notes after them.", "values": {"refractive_index_at_long_wavelengths": 2.36, "electronic_permittivity": 5.59, "refractive_index_at_589_nm": 2.68, "abbe_number": null, "onset_of_direct_absorption_at_1_per_μm_eV": 2.77, "onset_above_band_gap_eV": 1.23, "onset_of_direct_absorption_at_10_per_μm_eV": 2.79, "direct_absorption_at_589_nm_per_μm": 0, "efficiency_of_an_ideal_solar_cell_0.5_μm_thick_by_direct_absorption_percent": 3.7}, "structure": {"cell": {"a": 10.145}, "sites": [["Fr", "8c", 0.25, 0.25, 0.25], ["Cu", "4a", 0, 0, 0], ["As", "4b", 0.5, 0.5, 0.5], ["Cl", "24e", 0.2489, 0, 0]], "relaxed_in": "r²SCAN+rVV10", "starting_structure": "a guess, made by putting other elements into another crystal's structure, with its cell estimated from like compounds, by learned potentials and a fit to DFT's volumes"}, "ground_state": {"method": "r²SCAN+rVV10", "program": "dft", "energy_above_hull_meV_per_atom": 33, "magnetic_order": "none"}, "notes_on_the_results": {"notes": ["Every transition is moved up by 1.12 eV, which makes the least direct gap 2.77 eV, as in HSE06. The band gap in HSE06 is 1.54 eV, and without phonons nothing is absorbed between the two.", "The transition across r²SCAN+rVV10's least direct gap, at L, is forbidden or nearly so: its Kane energy 2|p|²/m is under 0.01 eV. The first transition at that point whose mean Kane energy is 1 eV or more lies 1.23 eV higher. But absorption is strong just above that gap, so the transition across the least direct gap doesn't describe the edge.", "Up to 10 eV, the mean ε₂, smoothed by 0.1 eV, has peaks of 10 at 3.1 eV, 10 at 3.6 eV and 3.6 at 6.3 eV.", "The index rises by 0.4622 from 656 to 486 nm, for an Abbe number of 3.6, which doesn't count, since with phonons the crystal would absorb some of that light across its indirect gap.", "Sunlight (AM1.5G) offers 27.7 mA/cm² above the band gap of 1.54 eV, of which a film 500 nm thick on a mirror, with no reflection at its front, absorbs 3.4 by direct transitions. With only the radiative loss of a perfect absorber with that gap, a film's efficiency would be 3.7%. With so indirect a gap a real film also absorbs with a phonon's help, as silicon does, and could be far more efficient."]}, "run_times": {"this_property": ["HSE06 single point (10 atoms, 4×4×4 k-mesh): 29 s on 16 vCPUs (Intel Xeon).", "HSE06 single point with band energies (10 atoms, 4×4×4 k-mesh, bands at 1 k-point): 21 s on 32 vCPUs (Intel Xeon).", "r²SCAN+rVV10 single point with independent-particle optics, 2 runs (10 atoms, 5×5×5 k-mesh): 48 s (1 k-point for the optics, 19 empty bands) and 2.9 min (48 empty bands, k·p interpolation between the k-points) on 4 vCPUs (Intel Xeon).", "Together these used 34 vCPU-minutes."]}}